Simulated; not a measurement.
{"formula": "ThNH", "space_group": "F-43m", "property": "band gap", "method": {"name": "HSE06, without phonons or spin–orbit coupling, but for the values that name the coupling", "program": "dft", "known_error": "In our tests on 150 semiconductors to which it gave 1 to 4 eV, HSE06 missed the measured gap by 0.3 eV on average, and was up to about 1 eV too narrow in ionic ones."}, "notes": ["HSE06's band edges were sought on its k-mesh, at points where the ground state's bands lie at or near their edges, and where its own levels pointed to a narrower gap. So a place that symmetry doesn't fix is usually taken from those bands, and is only rough.", "The change that spin–orbit coupling makes to the gap is from HSE06 made self-consistent with it.", "In our tests on 16 gaps under 4 eV, HSE06 with the coupling was 0.2 eV narrower than measured on average, and it can be 1 eV narrower in an ionic crystal.", "Coordinates of k are in the reciprocal axes of the conventional cell."], "values": {"band_gap_eV": 3.42, "gap_type": "indirect", "valence_top_at": "W", "conduction_bottom_at": "near k = (0.48, 0, 0)", "least_direct_gap_eV": 4.25, "least_direct_gap_at": "W", "band_gap_with_spin_orbit_eV": 2.99, "least_direct_gap_with_spin_orbit_eV": 3.71}, "structure": {"cell": {"a": 5.597}, "sites": [["Th", "4a", 0, 0, 0], ["N", "4c", 0.25, 0.25, 0.25], ["H", "4d", 0.75, 0.75, 0.75]], "relaxed_in": "r²SCAN", "starting_structure": "a calculated one from the Open Quantum Materials Database"}, "ground_state": {"method": "r²SCAN", "program": "dft", "energy_above_hull_meV_per_atom": 0, "band_gap_eV": 2.74, "band_gap_with_spin_orbit_eV": 2.36, "magnetic_order": "none"}, "run_times": {"this_property": ["HSE06 single point with band energies, 2 runs (3 atoms): 5 s (5×5×5 k-mesh, bands at 2 k-points) and 8 s (6×6×6 k-mesh, bands at 5 k-points) on 16 vCPUs (AMD EPYC).", "HSE06+SOC single point with band energies (3 atoms, 5×5×5 k-mesh, bands at 2 k-points): 9 s on 16 vCPUs (AMD EPYC).", "Together these used 5.9 vCPU-minutes."]}}